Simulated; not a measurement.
{"formula": "Ba2YSbO6", "space_group": "Fm-3m", "property": "band gap", "method": {"name": "HSE06, without phonons or spin–orbit coupling, but for the values that name the coupling", "program": "dft", "known_error": "In our tests on crystals other than halides to which it gave 4 to 6 eV, HSE06 missed 14 measured band gaps by 0.4 eV on average, nearly always too narrow, and 28 edges of absorption by as much, either way."}, "notes": ["The change that spin–orbit coupling makes to the gap is from HSE06 made self-consistent with it."], "structure": {"cell": {"a": 8.434}, "sites": [["Ba", "8c", 0.25, 0.25, 0.25], ["Y", "4a", 0, 0, 0], ["Sb", "4b", 0.5, 0.5, 0.5], ["O", "24e", 0.2639, 0, 0]], "relaxed_in": "r²SCAN", "starting_structure": "a calculated one from the Materials Project"}, "values": {"band_gap_eV": 5.73, "gap_type": "direct", "valence_top_at": "Γ", "conduction_bottom_at": "Γ", "least_direct_gap_eV": 5.73, "band_gap_with_spin_orbit_eV": 5.72, "least_direct_gap_with_spin_orbit_eV": 5.72}, "ground_state": {"method": "r²SCAN", "program": "dft", "energy_above_hull_meV_per_atom": 0, "band_gap_eV": 4.76, "band_gap_with_spin_orbit_eV": 4.76, "magnetic_order": "none"}, "notes_on_the_results": {"notes": ["The remaining notes are on the crystal's structure and ground state.", "The crystal's relaxation began in space group Pn-3 with 40 atoms in the primitive cell, and ended within 0.03 Å of the higher symmetry of space group Fm-3m."]}, "run_times": {"this_property": ["HSE06 single point with band energies (10 atoms, 4×4×4 k-mesh, bands at 1 k-point): 8 s on 16 vCPUs (Intel Xeon).", "HSE06 single point (10 atoms, 3×3×3 k-mesh): 4 s on 16 vCPUs (AMD EPYC).", "HSE06+SOC single point (10 atoms, 3×3×3 k-mesh): 34 s on 16 vCPUs (Intel Xeon).", "Together these used 12 vCPU-minutes."]}}